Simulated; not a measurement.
{"formula": "Zn2Ga9Al", "space_group": "P4/mmm", "property": "optical response and colour of a metal", "method": {"name": "r²SCAN", "program": "dft", "known_error": "In our tests on 21 metals, its reflectance near 633 nm missed the measured one by 4 percentage points in the median, but by 19 to 28 in copper, TiN and AuAl₂, and in an earlier test by 38 in VN."}, "notes": ["The spectrum is that of independent particles, without local fields or spin–orbit coupling. The free electrons' damping isn't calculated, but taken as 0.1 eV. The transitions between bands are smeared by 0.1 eV, and their lifetimes, which would smooth peaks and dips, are left out.", "A reflectance is a flat surface's at normal incidence, and the colour is that of its mirror reflection in daylight. They and ε are means over polarisations. The film is free-standing and has that mean ε, and the sunlight is AM1.5G. The sphere is far smaller than the wavelength, and a value for a range is a mean over photon energy.", "The lowest plasmon is taken as the first energy at which ε₁ rises through zero with an ε₂ under 2, or under 5 if that zero is sharp. The strongest peak of energy loss can lie far higher. Over 8 eV ε₁ often grazes zero, so the plasmon can be many eV wide, and another zero could have counted. Its energy hasn't been tested against measurement."], "caution": "The crystal's structure or ground state is in some doubt; see the notes after the results.", "structure": {"cell": {"a": 5.105, "c": 8.042}, "sites": [["Zn", "2g", 0, 0, 0.3373], ["Ga", "1c", 0.5, 0.5, 0], ["Ga", "2e", 0, 0.5, 0.5], ["Ga", "2h", 0.5, 0.5, 0.3336], ["Ga", "4i", 0, 0.5, 0.168], ["Al", "1a", 0, 0, 0]], "relaxed_in": "r²SCAN", "starting_structure": "a calculated one from the Alexandria database"}, "values": {"unscreened_plasma_energy_of_free_electrons_eV": 11.5, "least_unscreened_plasma_energy_over_polarisations_eV": 11.06, "polarisation_of_plasmon_and_onset": "along c", "lowest_plasmon_eV": 13.71, "interband_onset_eV": null, "reflectance_percent": {"450 nm": 92, "550 nm": 92, "633 nm": 89, "650 nm": 90}, "permittivity_at_633_nm": {"ε1": -47, "ε2": 19}, "interband_ε2": {"0.5 eV": 137, "0.75 eV": 64, "1 eV": 38, "1.25 eV": 25, "1.5 eV": 20, "2 eV": 18, "3 eV": 4.5, "5 eV": 1.4}, "plasmonic_quality_−ε1/ε2_at_633_nm": 2.5, "colour_CIELAB": {"L*": 96, "a*": -1, "b*": -1, "C*": 1}, "sunlight_absorbed_by_an_opaque_piece_percent": 7, "daylight_through_a_10_nm_film_percent": 10, "width_of_hyperbolic_range_eV": 0.0, "absorption_of_a_small_sphere_in_water_um2_per_um3": {"400 to 700 nm": 2.5, "700 to 1350 nm": 0.56}, "mean_interband_ε2_from_800_to_2500_nm": 48}, "ground_state": {"method": "r²SCAN", "program": "dft", "energy_above_hull_meV_per_atom": 151, "magnetic_order": "none"}, "notes_on_the_results": {"notes": ["The free electrons' plasma energy is 11.50 eV (11.1 across c and 12.3 along c). The plasmon is given for light polarised along c, where the crystal conducts best. With the transitions between bands, the lowest plasmon lies at 13.71 eV, where that polarisation's ε₁ rises through zero and ε₂, with the free electrons' part, is 0.11.", "For light polarised along c, the ε₂ of the transitions between bands is already over 1 at 0.3 eV, the lowest energy that is looked at, so no onset is given. But it falls under 1 higher up. Counting only energies below 5 eV, it stays there longest from 3.76 eV, and that stretch lasts up to 20 eV, as far as is looked. A clear window, in which it stays under 1 just above the plasmon, is looked for only where the plasmon lies under 5 eV.", "At 633 nm, by axis, ε is −40 + 25i across c and −61 + 7.3i along c. Depending on the polarisation, it reflects 86% across c and 97% along c, a contrast of 12 points by the unrounded values.", "The absorption of a small sphere of it in water has no strong, clear peak between 0.5 and 5 eV, but rises to 38 μm² per μm³ by 5 eV. The sphere's plasmon needs ε₁ near −3.5 and a small ε₂.", "The remaining notes are on the crystal's structure and ground state.", "The crystal's relaxation moved far from the starting structure."]}, "run_times": {"this_property": ["r²SCAN single point with independent-particle optics (12 atoms, 294 k-points, 147-point k-mesh for the optics, 138 bands, k·p interpolation between the k-points): 4.0 min on 4 vCPUs (Intel Xeon)."]}}